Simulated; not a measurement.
{"formula": "TaN", "space_group": "P-6m2", "property": "dilute substitutional solute", "of": {"solute": "Ru"}, "method": {"name": "r²SCAN supercell, relaxed in a fixed cell and corrected for its strain", "program": "dft", "known_error": "In pure non-magnetic metals, plain r²SCAN missed 22 measured heats of solution by 0.13 eV on average and up to 0.5, 32 changes of volume by 0.6 Å³ and up to 3.8, with transition metals' the worst, and 18 bindings with a vacancy by 0.07 eV and up to 0.2, and all three heats at saturation were 0.3 to 0.7 eV too high; no compound was checked."}, "notes": ["One atom of Ru took the place of one of Ta or N in a supercell of 64 atoms that repeats every 9.7 Å, and the atoms were relaxed in the fixed cell. Each of two unlike sites was calculated.", "No site between the atoms was calculated. Each relaxation kept its starting symmetry, so a lower form with less would have been missed. Zero-point motion and the entropy of vibrations are left out.", "The values leave out spin–orbit coupling.", "The remaining notes are on the crystal's structure and ground state.", "A real form can lie above another if it is made at high pressure or temperature. DFT can also misrank two forms, as r²SCAN puts rutile above anatase, and hcp Co above bcc."], "structure": {"cell": {"a": 2.936, "c": 2.885}, "sites": [["Ta", "1a", 0, 0, 0], ["N", "1d", "1/3", "2/3", 0.5]], "relaxed_in": "r²SCAN", "starting_structure": "a measured one from the Crystallography Open Database"}, "values": {"replaces": "Ta", "heat_of_solution_from_its_element_eV": 2.36, "chemical_potential_of_the_replaced_atom_for_that_heat_from_its_element_eV": -1.59, "heat_of_solution_at_saturation_eV": 2.36, "change_of_volume_Å3_per_solute_atom": -0.5}, "ground_state": {"method": "r²SCAN", "program": "dft", "energy_above_hull_meV_per_atom": 22, "magnetic_order": "none"}, "notes_on_the_results": {"notes": ["Its heat of solution on Ta is 2.36 eV, counted from hcp Ru (space group P6_3/mmc). That is for the growth of the host that favours the solute most, with a chemical potential, counted from the element at 0 K, of −1.59 eV for Ta, in equilibrium with solid Ta₃N₅ from the Materials Project. It would be 8.75 eV on N, in the growth that favours each. So those differences aren't site preferences. In a growth in which the host is poorest in Ta, the Ru prefers the site of Ta to that of N by 7.54 eV. In a growth in which the host is poorest in N, the Ru prefers the site of Ta to that of N by 5.23 eV. None of the compounds of Ru that were calculated would form first in that growth, so the heat at saturation is the same. The higher that is, the less dissolves.", "Relaxing moves the nearest atoms: 6 N by 0.09 Å outwards on average. By the cell's stress and the host's bulk modulus, each atom of Ru would shrink the crystal by 0.5 Å³, or 5% of a mean atom's volume. The Ru has next to no moment.", "The remaining notes are on the crystal's structure and ground state.", "The crystal lies 22 meV per atom above another structure of this formula, a measured one (COD 2106407) in space group P-62m."]}, "run_times": {"this_property": ["Choice of a supercell: 3 s on 16 vCPUs (Intel Xeon).", "r²SCAN single point, 3 runs (2 atoms, 6,912 k-points): 11 to 13 s each on 4 vCPUs (Intel Xeon), summing to 36 s.", "r²SCAN single point, 4 runs (64 atoms): from 69 s (3×3×3 k-mesh, spin-polarised) to 2.4 min (6×6×6 k-mesh) on 16 vCPUs (AMD EPYC), summing to 6.8 min.", "r²SCAN relaxation in a fixed cell, 4 runs (64 atoms, 3×3×3 k-mesh): from 52 s (4 steps) to 85 s (9 steps) on 16 vCPUs (AMD EPYC), summing to 4.6 min.", "Together these used 3.1 vCPU-hours.", "Its runs, timed or not, include those on the perfect crystal, but not any shared ones behind its elements' energies and its competing phases."]}}